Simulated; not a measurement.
{"formula": "TiV3(PO4)6", "space_group": "R3", "property": "band gap and magnetic moments under pressure", "method": {"name": "r²SCAN+U (U = 1.4 eV on Ti and 1 eV on V), from cells of slightly less and more volume with the shape and atoms relaxed, at 0 K", "program": "dft", "known_error": "In our tests of r²SCAN on nine mostly stiff crystals without moments, the gap's dE/d ln V was on average 1.0 eV from the measured one and its dE/dP 7 meV per GPa, though a soft crystal's error per GPa can be many times that, and those tests say nothing of a magnet's slopes."}, "notes": ["The remaining notes are on the crystal's structure and ground state.", "r²SCAN+U can choose the wrong magnetic order, or give one to a crystal that really has none.", "A U can give moments to a compound with one d electron that really has none, as it does the metal SrVO₃, and VO₂, whose ions really pair."], "caution": "Some of these results are doubtful; see the notes after them.", "values": {"gap_slope_with_pressure_meV_per_GPa": 5.3, "gap_slope_with_log_volume_eV": -0.33, "least_direct_gap_slope_with_log_volume_eV": -0.3, "log_moment_slope_with_log_volume": null, "hydrostatic_bulk_modulus_GPa": 62.5}, "structure": {"cell": {"a": 8.379, "c": 21.439}, "sites": [["Ti", "3a", 0, 0, 0.0004], ["V", "3a", 0, 0, 0.2209], ["V", "3a", 0, 0, 0.4986], ["V", "3a", 0, 0, 0.7181], ["P", "9b", 0.0024, 0.2827, 0.1097], ["P", "9b", 0.0576, 0.673, 0.277], ["O", "9b", -0.0018, 0.8183, 0.5503], ["O", "9b", 0.0604, 0.2107, 0.0544], ["O", "9b", 0.0589, 0.2103, 0.7681], ["O", "9b", 0.0035, 0.8235, 0.2692], ["O", "9b", 0.153, 0.4875, 0.1179], ["O", "9b", 0.1791, 0.7286, 0.6181], ["O", "9b", 0.1541, 0.4816, 0.8363], ["O", "9b", 0.1841, 0.7283, 0.3334]], "relaxed_in": "r²SCAN+U (U = 1.4 eV on Ti and 1 eV on V)", "starting_structure": "a calculated one from the Materials Project"}, "ground_state": {"method": "r²SCAN+U", "program": "dft", "energy_above_hull_meV_per_atom": 29, "band_gap_eV": 0.73, "magnetic_order": "ferromagnetic", "kind_of_order_is_decided_in_this_method": false}, "notes_on_the_results": {"notes": ["With 2% less and more volume (steps of 0.02 in ln V), and the shape and atoms relaxed, in the same magnetic order, the pressure changes by +1.28 and −1.22 GPa, which is a bulk modulus of 62.5 GPa. Each 1% of volume changes a by 0.26% and c by 0.48%.", "The r²SCAN+U gap changes by +7 meV when squeezed and by −7 meV when stretched, so dE/d ln V is −0.33 eV and dE/dP is 5.3 meV per GPa.", "The least direct gap changes by +6 meV when squeezed and by −6 meV when stretched, so its dE/d ln V is −0.30 eV and its dE/dP is 4.7 meV per GPa.", "The moments are too weak for a slope, at 0.037 μB per atom. From the squeezed cell to the stretched one, the integral of the spin density's size is 0.037, 0.037 and 0.038 μB per atom.", "Its elastic constants didn't settle whether the structure is mechanically stable, and these results are for it with its symmetry kept.", "A slope of under 1 eV in the volume is within the method's error, so even its sign is unsure.", "The remaining notes are on the crystal's structure and ground state.", "The magnetic order is undecided, since the lowest states are too close to rank with confidence. The spins lie 8.4 Å or more apart and hardly couple, so they would be paramagnetic at all but the lowest temperatures."]}, "run_times": {"this_property": ["r²SCAN+U relaxation in a fixed cell, 7 runs (34 atoms, 98 k-points, spin-polarised): from 33 s (2 steps) to 2.7 min (10 steps) on 16 vCPUs (AMD EPYC), summing to 12 min.", "r²SCAN+U single point with band energies, 3 runs (34 atoms, 98 k-points, spin-polarised): from 46 s (bands at 19 k-points) to 55 s (bands at 35 k-points) on 16 vCPUs (AMD EPYC), summing to 2.5 min.", "Together these used 3.8 vCPU-hours."]}}